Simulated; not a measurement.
{"formula": "La2RhPt3Zn4", "space_group": "P-4m2", "property": "optical response and colour of a metal", "method": {"name": "r²SCAN", "program": "dft", "known_error": "In our tests on 21 metals, its reflectance near 633 nm missed the measured one by 4 percentage points in the median, but by 19 to 28 in copper, TiN and AuAl₂, and in an earlier test by 38 in VN."}, "notes": ["The spectrum is that of independent particles, without local fields or spin–orbit coupling. The free electrons' damping isn't calculated, but taken as 0.1 eV. The transitions between bands are smeared by 0.1 eV, and their lifetimes, which would smooth peaks and dips, are left out.", "A reflectance is a flat surface's at normal incidence, and the colour is that of its mirror reflection in daylight. They and ε are means over polarisations. The film is free-standing and has that mean ε, and the sunlight is AM1.5G. The sphere is far smaller than the wavelength, and a value for a range is a mean over photon energy.", "r²SCAN misplaces the f levels of La, so the transitions from or to them are unreliable.", "The lowest plasmon is taken as the first energy at which ε₁ rises through zero with an ε₂ under 2, or under 5 if that zero is sharp. The strongest peak of energy loss can lie far higher. Over 8 eV ε₁ often grazes zero, so the plasmon can be many eV wide, and another zero could have counted. Its energy hasn't been tested against measurement."], "structure": {"cell": {"a": 4.291, "c": 10.372}, "sites": [["La", "2g", 0, 0.5, 0.2364], ["Rh", "1a", 0, 0, 0], ["Pt", "1b", 0.5, 0.5, 0], ["Pt", "2g", 0, 0.5, 0.6346], ["Zn", "1c", 0.5, 0.5, 0.5], ["Zn", "1d", 0, 0, 0.5], ["Zn", "2g", 0, 0.5, 0.875]], "relaxed_in": "r²SCAN", "starting_structure": "a calculated one from the Alexandria database"}, "values": {"unscreened_plasma_energy_of_free_electrons_eV": 4.06, "least_unscreened_plasma_energy_over_polarisations_eV": 3.46, "polarisation_of_plasmon_and_onset": "across c", "lowest_plasmon_eV": 10.85, "interband_onset_eV": null, "reflectance_percent": {"450 nm": 51, "550 nm": 52, "633 nm": 55, "650 nm": 57}, "permittivity_at_633_nm": {"ε1": -3.6, "ε2": 17}, "interband_ε2": {"0.5 eV": 51, "0.75 eV": 42, "1 eV": 43, "1.25 eV": 28, "1.5 eV": 23, "2 eV": 16, "3 eV": 13, "5 eV": 5.3}, "plasmonic_quality_−ε1/ε2_at_633_nm": 0.22, "colour_CIELAB": {"L*": 77, "a*": 1, "b*": 1, "C*": 1}, "sunlight_absorbed_by_an_opaque_piece_percent": 40, "daylight_through_a_10_nm_film_percent": 27, "width_of_hyperbolic_range_eV": 0.0, "absorption_of_a_small_sphere_in_water_um2_per_um3": {"400 to 700 nm": 17, "700 to 1350 nm": 5.4}, "mean_interband_ε2_from_800_to_2500_nm": 36}, "ground_state": {"method": "r²SCAN", "program": "dft", "energy_above_hull_meV_per_atom": 20, "magnetic_order": "none"}, "notes_on_the_results": {"notes": ["The free electrons' plasma energy is 4.06 eV (4.3 across c and 3.5 along c). The plasmon is given for light polarised across c, where the crystal conducts best. That polarisation's ε₁ first rises through zero at 6.60 eV, but with an ε₂ of 3.6 that is too damped to count as a plasmon. With such a loss a zero counts only if its width is under a fifth of its energy, and this one's width is 4.66 eV. The lowest zero that is sharp, or has little loss, is the plasmon at 10.85 eV.", "For light polarised across c, the ε₂ of the transitions between bands is already over 1 at 0.3 eV, the lowest energy that is looked at, so no onset is given. A clear window, in which it stays under 1 just above the plasmon, is looked for only where the plasmon lies under 5 eV.", "At 633 nm, depending on the polarisation, it reflects 54% across c and 57% along c, a contrast of 2 points by the unrounded values.", "The absorption of a small sphere of it in water has no strong, clear peak between 0.5 and 5 eV, but rises to 100 μm² per μm³ by 5 eV. The sphere's plasmon needs ε₁ near −3.5 and a small ε₂.", "From 2.50 eV to 3.13 eV, ε₁ is negative for one polarisation and positive for another, and that is the widest of several such stretches. But to count as hyperbolic it has to be larger in size than ε₂ in both, and no such range is 0.05 eV wide. Within that stretch it comes nearest at 2.92 eV, where ε is −3.4 + 12i across c and 3.2 + 14i along c."]}, "run_times": {"this_property": ["r²SCAN single point with independent-particle optics (10 atoms, 294 k-points, 147-point k-mesh for the optics, 174 bands, k·p interpolation between the k-points): 2.2 min on 4 vCPUs (AMD EPYC)."]}}